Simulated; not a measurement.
{"formula": "Y8NiTe4Se3", "space_group": "R-3m", "property": "electric field gradients and quadrupole couplings", "method": {"name": "r²SCAN+rVV10", "program": "our DFT code", "known_error": "In our tests on 74 crystals, 83 quadrupole couplings of various elements lay typically 10% from the measured ones, and within 25% four times in five, though small ones can be far off."}, "notes": ["The gradients are for atoms at rest. Vzz is the tensor's principal value of largest size. A coupling is the size of eQVzz/h, for the isotope's tabulated quadrupole moment Q (Stone, IAEA, INDC(NDS)-0833, 2021). A site's number counts its element's sites in the structure's order.", "Spin–orbit coupling is left out, which can move the gradients at and beside Te. In our tests it moved some heavy elements' by next to nothing, and Bi's in Bi₂Se₃ by over half.", "The gradient at Ni is less sure than the known error says. In our repeats of gradients over 0.3 × 10²¹ V/m² that passed our other checks, our DFT code's and VASP's sizes differed by over a quarter at 17 of 48 sites of Ni and 12 of 44 of Ir, against 4% of all others."], "caution": "Some of these results are doubtful; see the notes after them.", "structure": {"cell": {"a": 8.35, "c": 20.987}, "sites": [["Y", "6c", 0, 0, 0.2583], ["Y", "18h", 0.1542, 0.8458, 0.071], ["Ni", "3a", 0, 0, 0], ["Te", "3b", 0, 0, 0.5], ["Te", "9d", 0.5, 0, 0.5], ["Se", "9e", 0.5, 0, 0]], "relaxed_in": "r²SCAN+rVV10", "starting_structure": "a calculated one from the Alexandria database"}, "values": {"sites": {"Y1": {"Vzz_1e21_V_per_m2": 0.4, "asymmetry": 0.0}, "Y2": {"Vzz_1e21_V_per_m2": -3.73, "asymmetry": 0.06}, "Ni": {"Vzz_1e21_V_per_m2": -0.92, "asymmetry": 0.0, "Vzz_axis": "along c", "isotope": "61Ni", "quadrupole_coupling_size_MHz": 3.59, "highest_NQR_line_MHz": 1.8}, "Te1": {"Vzz_1e21_V_per_m2": 6.42, "asymmetry": 0.0}, "Te2": {"Vzz_1e21_V_per_m2": 6.83, "asymmetry": 0.41}, "Se": {"Vzz_1e21_V_per_m2": 3.08, "asymmetry": 0.02}}}, "ground_state": {"method": "r²SCAN+rVV10", "program": "our DFT code", "energy_above_hull_meV_per_atom": 15, "magnetic_order": "none"}, "notes_on_the_results": {"notes": ["At Ni, a coarser mesh of k-points changes the gradient by 17%.", "By Löwdin's projections, Ni's d orbitals hold 8.78 electrons, and dxy + dx²−y² − (dxz + dyz)/2 − dz² is −0.02, with z along the axis of Vzz. These counts move charge from anions to cations, so they compare only between sites with like neighbours, and to about 0.03 electron. A positive imbalance makes Vzz more positive, but uneven p orbitals, which aren't counted, often outweigh it.", "At Y1, Y2, Te1, Te2 and Se, a coarser mesh of k-points may change the gradient by up to a quarter, or by 0.04 × 10²¹ V/m² where it is small."]}, "run_times": {"this_property": ["Our DFT code, r²SCAN+rVV10 single point with electric field gradients, 2 runs (16 atoms): 16 s (6×6×6 k-mesh) and 24 s (448 k-points) on 16 vCPUs (AMD EPYC).", "Our DFT code, r²SCAN+rVV10 single point (16 atoms, 8×8×8 k-mesh): 43 s on 16 vCPUs (AMD EPYC).", "Together these used 22 vCPU-minutes."]}}